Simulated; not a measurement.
{"formula": "Y2Ag2TeSe3", "space_group": "Cm", "property": "relaxed structure and formation energy", "method": {"name": "r²SCAN+rVV10", "program": "dft"}, "notes": ["A learned potential took the relaxation's first steps, and DFT finished it. No distortion of lower symmetry was looked for, except any that an order of spins or orbitals brings, so the crystal may be unstable against one.", "The values with spin–orbit coupling rest on a further run, with no atom moved. All the others leave it out.", "The hull is built from a list of measured and predicted phases of these elements, in the same method. Most of those were relaxed by a learned potential and then loosely by DFT, which in a few left the potential's cell as it was.", "In our tests the cohesive energies of 22 transition metals missed by 0.4 eV per atom on average, and a compound carries its elements' errors in proportion.", "A label such as Y1 counts that element's sites, in the structure's order.", "Our list of phases has no other structure of this formula, so none was compared.", "r²SCAN+rVV10 puts Cu's and Ag's filled d levels too high, so such a compound's gap is typically 0.6 to 1.1 eV too narrow, and can close."], "structure": {"cell": {"a": 9.904, "b": 9.467, "c": 4.334, "beta": 90.99}, "sites": [["Ag", "4b", 0, 0.2491, 0], ["Y", "2a", 0.2572, 0, 0.236], ["Y", "2a", 0.7337, 0, 0.8144], ["Te", "2a", 0.9522, 0, 0.3224], ["Se", "2a", 0.5438, 0, 0.2957], ["Se", "4b", 0.2483, 0.2007, 0.7461]], "relaxed_in": "r²SCAN+rVV10", "before_relaxation": {"source": "a calculated one from the Open Quantum Materials Database", "space_group": "Cm", "cell": {"a": 9.911, "b": 9.507, "c": 4.405, "beta": 90.94}, "sites": [["Ag", "4b", 0, 0.2488, 0], ["Y", "2a", 0.2584, 0, 0.2236], ["Y", "2a", 0.7354, 0, 0.8181], ["Te", "2a", 0.9533, 0, 0.3228], ["Se", "2a", 0.5454, 0, 0.2954], ["Se", "4b", 0.2488, 0.2006, 0.7401]]}}, "values": {"formation_energy_eV_per_atom": -1.335, "energy_above_hull_meV_per_atom": 65, "cohesive_energy_eV_per_atom": 4.54, "band_gap_eV": 1.08, "gap_is_direct": true, "least_direct_gap_eV": 1.08, "density_g_per_cm3": 6.2, "volume_Å3_per_atom": 25.39, "magnetic_order": "none", "formation_energy_with_spin_orbit_eV_per_atom": -1.331, "band_gap_with_spin_orbit_eV": 1.05, "least_direct_gap_with_spin_orbit_eV": 1.05, "dimensions_of_bonding": 3, "is_polar": true, "nearest_neighbours_Å": {"Ag–Se": 2.73, "Ag–Te": 2.79, "Y–Se": 2.83}, "neighbours": {"Ag": "3 Se (1 at 2.73 and 2 at 2.75 Å), 1 Te at 2.79 Å and 1 Y at 3.42 Å [AgSe₃Te, with angles of 100 to 133°]", "Y1": "5 Se (3 at 2.85 and 2 at 2.92 Å) and 1 Te at 3.05 Å [YSe₅Te octahedron, angles 81 to 97°]", "Y2": "4 Se (1 at 2.83, 2 at 2.85 and 1 at 2.91 Å), 2 Te at 3.06 Å and 2 Ag at 3.42 Å [YSe₄Te₂ octahedron, angles 84 to 98°]", "Te": "2 Ag at 2.79 Å and 3 Y (1 at 3.05 and 2 at 3.06 Å)", "Se1": "2 Ag at 2.73 Å and 3 Y (1 at 2.83, 1 at 2.85 and 1 at 2.91 Å)", "Se2": "2 Ag at 2.75 Å and 3 Y (2 at 2.85 and 1 at 2.92 Å)"}, "lowest_mixture_of_other_formulas": [{"formula": "Y2Se3", "space_group": "Fddd", "share_of_atoms": 0.625, "formation_energy_eV_per_atom": -2.192, "structure_is_from": "the Materials Project"}, {"formula": "Ag2Te", "space_group": "P2_1/c", "share_of_atoms": 0.375, "formation_energy_eV_per_atom": -0.081, "structure_is_from": "the Materials Project"}], "energy_above_that_mixture_meV_per_atom": 65}, "notes_on_the_results": {"notes": ["Through its 1 Te and 3 Se, Ag shares edges with 4 Y, and corners with 4 Ag (Ag–Te/Se–Ag 116 to 128°) and 4 Y. Through its 1 Te and 5 Se, Y1 shares edges with 4 Ag and 2 Y, and corners with 4 Ag and 8 Y (Y–Se/Te–Y 126 to 143°). Through its 2 Te and 4 Se, Y2 shares edges with 4 Ag and 2 Y, and corners with 4 Ag and 8 Y (Y–Se/Te–Y 126 to 143°).", "The formation energy is relative to fcc Ag, hcp Y (ferromagnetic in r²SCAN+rVV10, unlike the real metal; the moments lower that metal by about 40 meV per Y atom), trigonal Te and trigonal Se.", "No moments survive from a start with parallel spins.", "The band gap is direct, at Γ."], "on_the_method": {"known_error": "On compounds with a large volume per atom in our tests, it missed measured formation enthalpies by 0.06 eV per atom and volumes by 1.7% on average. Its competing phases and elements may have used any of our builds. Put on one zero, their energies agreed within 0.13 meV per atom in nine of ten, but about one magnetic run in fifty ended in another state."}}, "run_times": {"relaxation_and_ground_state": ["The learned potential PET-MAD, first guess at the structure, which DFT may not use (8 atoms): 16 s on 4 vCPUs (AMD EPYC).", "r²SCAN+rVV10 single point, 3 runs (8 atoms): from 9 s (30 k-points) to 23 s (192 k-points) on 4 vCPUs (AMD EPYC), summing to 46 s.", "r²SCAN+rVV10 relaxation (8 atoms, 48 k-points, 5 steps): 20 s on 4 vCPUs (AMD EPYC).", "r²SCAN+rVV10 single point with band energies (8 atoms, 48 k-points, bands at 96 k-points): 9 s on 16 vCPUs (AMD EPYC).", "r²SCAN+rVV10 single point with band energies (8 atoms, 48 k-points, bands at 5 k-points): 10 s on 4 vCPUs (AMD EPYC).", "r²SCAN+rVV10+SOC single point with band energies (8 atoms, 30 k-points, bands at 10 k-points): 9 s on 16 vCPUs (AMD EPYC).", "Together these used 11 vCPU-minutes."]}}